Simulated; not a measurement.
{"fragment": "cyclo[C(CH2CH3)CH2CH2CH2CH2]", "formula": "C7H13", "face": "Rh(100)", "about": "Part of a network of reactions for the thermal atomic layer deposition of Rh on itself. The slab was cut from the crystal at rev-vdW-DF2's lattice (a = 3.811 Å), and is 7.6 Å thick, with its lowest 60% of atoms held. In rev-vdW-DF2 its surface energy is 14% above that of the lowest face that was tried, (111). In rev-vdW-DF2's tests of this slab with Cl, CO and an adatom, a finer k-mesh than the energies' moved an energy of adsorption by up to 0.01 eV (0.6%), a wider cell (where the site was the same) by 0.007 eV (0.4%), and more held layers by 0.02 eV (1.1%), where the percentages are of those energies' mean size.", "method": "Plane-wave PAW DFT. rev-vdW-DF2 made the structures and vibrations, from starts that learned potentials proposed, and r²SCAN+rVV10, optB88-vdW and RPBE are single points on those structures. optB88-vdW is close kin to rev-vdW-DF2, so their agreement shows little, and RPBE has no dispersion, so it binds large fragments too weakly. A star marks what is adsorbed. Each fragment is alone in its cell on a clean face, where a film that grows is crowded and rough. Energies are electronic, with no zero-point energy unless they say so. The slab is Rh80, with its lowest 48 atoms held, in a cell of 1.16 nm² by 25 Å, with a dipole correction. Its k-mesh is 2×2 shifted for structures and 3×3 for energies, which are extrapolated from a Gaussian smearing of 0.2 eV. Each energy had a search for lower electronic states. rev-vdW-DF2's also tested for a magnet, and the other methods have spin only where it found one. Free molecules and solids were relaxed in rev-vdW-DF2 too, in cells and meshes of their own, and each method has one cutoff for them and the slab. Atoms count as bonded within 1.22 times the sum of their covalent radii plus 0.1 Å, and hollows of different stacking aren't told apart. Wavenumbers are with the slab held still, so by the reduced mass the stretch of a bond to one of its atoms is too low, by up to about half where that atom is much the lighter.", "search": "The learned potential PET-MAD relaxed 112 starts, which were made by docking it at random sites. It then tried 96 changes to the lowest. Another learned potential relaxed 144 more starts. DFT relaxed 5 of the proposed structures.", "known_errors": ["Against 9 binding energies of H, O and small molecules on Ru, Rh and Ir, derived from measurements, the mean absolute error was 0.33 eV (29% of the mean size) in rev-vdW-DF2, 0.49 (43%) in r²SCAN+rVV10, 0.33 (29%) in optB88-vdW and 0.29 (25%) in RPBE. In rev-vdW-DF2, all of them were too strong. RPBE's error is mostly that of NH₃ and two alkanes, which it binds too weakly or not at all. In rev-vdW-DF2, 7 differences between them of over 0.2 eV (0.61 on average) were 25% off, and 100% had the right sign. So rev-vdW-DF2 missed our pass mark (0.2 eV and 25%, with differences under 50% off and 85% right in sign). Trends between faces are barely tested. No measured case had a halogen, a precursor or a large ligand, or was on Mo or a compound.", "A random 75 early fragments were searched again, about three times as hard and from another seed. In rev-vdW-DF2 that found a state over 0.1 eV lower (3% of a mean formation energy) in 6 of them, by at most 0.8 eV. The larger ones among them had had about 50 to 65 starts on PET-MAD, where later ones have 112."], "first_starts_that_became_something_else_on_PET-MAD": {"cyclo[C(CH2CH3)CH2CH2CH2CH]* + H*": 9}, "formation_energy_eV": {"reaction": "7 CH4(g) → cyclo[C(CH2CH3)CH2CH2CH2CH2]* + 7.5 H2(g)", "rev-vdW-DF2": 4.32, "r²SCAN+rVV10": 4.7, "optB88-vdW": 4.3, "RPBE": 6.91, "range": "2.61 eV, 52% of their mean size (0.40 eV without RPBE)", "signs": "agree"}, "in_rev-vdW-DF2": {"bonded": "H to 1 Rh (×2); C to 1 Rh", "bonds_to_the_slab_Å": {"H6–Rh(s)": [1.98], "C8–Rh(s)": [2.14], "H11–Rh(s)": [1.96]}, "own_bonds_Å": {"C1–C5": 1.54, "C5–H6": 1.14, "C5–C8": 1.52, "C8–C9": 1.53, "C9–H11": 1.15, "C9–C12": 1.54, "C12–C15": 1.53, "C8–C18": 1.54, "C15–C18": 1.52}, "bader_charge_e": 0.0, "bader_charges_e": {"C1": 0.03, "C5": 0.01, "C8": -0.08, "C9": -0.0, "C12": 0.04, "C15": 0.03, "C18": 0.02}, "work_function_eV": {"clean": 5.37, "with_it": 4.39}, "d_band_centre_of_the_bonded_atoms_when_clean_eV": -1.69, "largest_move_of_a_slab_atom_Å": 0.11, "wavenumbers_cm-1": "40 51 62 90 120 137 176 181 222 283 307 341 497 533 591 688 791 795 828 862 896 910 923 965 986 1001 1013 1069 1088 1123 1161 1178 1196 1226 1238 1249 1262 1276 1287 1304 1347 1381 1392 1409 1428 1439 1445 2366 2432 2634 2828 2883 2886 2926 2945 2981 2986 2994 3013 3020", "poses_and_their_eV_above_it_on_the_structures_mesh": [["H to 1 Rh (×2); C to 1 Rh", 0.0], ["C to 1 Rh; H to 1 Rh (×2)", 0.02], ["C to 1 Rh (×2); H to 1 Rh", 0.07]], "structure_Å": "C1 0.00 0.00 3.97; H2 0.11 -1.05 4.28; H3 0.56 0.63 4.67; H4 -1.06 0.26 4.05; C5 0.48 0.23 2.52; H6 -0.17 -0.48 1.91; H7 0.24 1.28 2.25; C8 1.95 -0.04 2.24; C9 2.46 -1.42 2.68; H10 1.69 -2.02 3.20; H11 2.78 -2.09 1.81; C12 3.72 -1.17 3.53; H13 4.48 -1.96 3.40; H14 3.44 -1.15 4.60; C15 4.20 0.22 3.11; H16 4.78 0.14 2.14; H17 4.88 0.70 3.82; C18 2.90 0.98 2.87; H19 3.02 1.90 2.27; H20 2.48 1.31 3.85; Rh(s) -0.52 0.05 0.03; Rh(s) 2.18 0.05 0.11; Rh(s) 2.20 -2.65 0.03"}, "run_times": ["a search for a fragment's poses with the learned potential PET-MAD (100 atoms): 1,620 s on 16 vCPUs (Intel Xeon).", "relaxations with a learned potential, and not DFT (100 atoms): 41 s on one shared H100.", "rev-vdW-DF2 relaxation of a slab, 6 runs (80 to 100 atoms): 67 to 373 s each on 16 vCPUs (AMD EPYC, Intel Xeon).", "rev-vdW-DF2 single point on a slab, with a search for lower electronic states, 4 runs (80 to 100 atoms): 36 to 1,457 s each on 16 vCPUs (AMD EPYC, Intel Xeon).", "r²SCAN+rVV10 single point on a slab, with a search for lower electronic states, 2 runs (80 to 100 atoms): 157 to 464 s each on 16 vCPUs (AMD EPYC, Intel Xeon).", "optB88-vdW single point on a slab, with a search for lower electronic states, 2 runs (80 to 100 atoms): 69 to 129 s each on 16 vCPUs (AMD EPYC, Intel Xeon).", "RPBE single point on a slab, with a search for lower electronic states, 2 runs (80 to 100 atoms): 153 to 186 s each on 16 vCPUs (Intel Xeon).", "rev-vdW-DF2 force constants of an adsorbate by finite differences in the DFT code, 4 runs (100 atoms): 705 to 1,973 s each on 16 vCPUs (AMD EPYC, Intel Xeon)."]}